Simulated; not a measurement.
{"formula": "Zr4GaC2", "space_group": "Cmcm", "property": "optical response and colour of a metal", "method": {"name": "r²SCAN", "program": "dft", "known_error": "In our tests on 21 metals, its reflectance near 633 nm missed the measured one by 4 percentage points in the median, but by 19 to 28 in copper, TiN and AuAl₂, and in an earlier test by 38 in VN."}, "notes": ["The spectrum is that of independent particles, without local fields or spin–orbit coupling. The free electrons' damping isn't calculated, but taken as 0.1 eV. The transitions between bands are smeared by 0.1 eV, and their lifetimes, which would smooth peaks and dips, are left out.", "A reflectance is a flat surface's at normal incidence, and the colour is that of its mirror reflection in daylight. They and ε are means over polarisations. The film is free-standing and has that mean ε, and the sunlight is AM1.5G. The sphere is far smaller than the wavelength, and a value for a range is a mean over photon energy.", "The lowest plasmon is taken as the first energy at which ε₁ rises through zero with an ε₂ under 2, or under 5 if that zero is sharp. The strongest peak of energy loss can lie far higher. Over 8 eV ε₁ often grazes zero, so the plasmon can be many eV wide, and another zero could have counted. Its energy hasn't been tested against measurement."], "values": {"unscreened_plasma_energy_of_free_electrons_eV": 3.38, "least_unscreened_plasma_energy_over_polarisations_eV": 2.46, "polarisation_of_plasmon_and_onset": "along a", "lowest_plasmon_eV": 18.02, "interband_onset_eV": null, "reflectance_percent": {"450 nm": 44, "550 nm": 42, "633 nm": 43, "650 nm": 44}, "permittivity_at_633_nm": {"ε1": 5.3, "ε2": 14}, "interband_ε2": {"0.5 eV": 36, "0.75 eV": 33, "1 eV": 23, "1.25 eV": 17, "1.5 eV": 14, "2 eV": 13, "3 eV": 13, "5 eV": 8.8}, "colour_CIELAB": {"L*": 71, "a*": 0, "b*": -2, "C*": 2}, "sunlight_absorbed_by_an_opaque_piece_percent": 52, "daylight_through_a_10_nm_film_percent": 31, "width_of_hyperbolic_range_eV": 0.0, "absorption_of_a_small_sphere_in_water_um2_per_um3": {"400 to 700 nm": 13, "700 to 1350 nm": 7.1}, "mean_interband_ε2_from_800_to_2500_nm": 24}, "structure": {"cell": {"a": 3.424, "b": 11.355, "c": 11.876}, "sites": [["Zr", "4a", 0, 0, 0], ["Zr", "4c", 0, 0.4239, 0.25], ["Zr", "8f", 0, 0.2621, 0.6068], ["Ga", "4c", 0, 0.1102, 0.25], ["C", "8f", 0, 0.3637, 0.0601]], "relaxed_in": "r²SCAN", "starting_structure": "a calculated one from the Alexandria database"}, "ground_state": {"method": "r²SCAN", "program": "dft", "energy_above_hull_meV_per_atom": 30, "magnetic_order": "none"}, "notes_on_the_results": {"notes": ["The free electrons' plasma energy is 3.38 eV (4.4 along a, 3.0 along b and 2.5 along c). The plasmon is given for light polarised along a, where the crystal conducts best. That polarisation's ε₁ first rises through zero at 1.34 eV, but with an ε₂ of 17 that is too damped to count as a plasmon. The lowest zero that is sharp, or has little loss, is the plasmon at 18.02 eV.", "For light polarised along a, the ε₂ of the transitions between bands is already over 1 at 0.3 eV, the lowest energy that is looked at, so no onset is given. A clear window, in which it stays under 1 just above the plasmon, is looked for only where the plasmon lies under 5 eV.", "At 633 nm, depending on the polarisation, it reflects 47% along a, 40% along b and 42% along c, a contrast of 8 points by the unrounded values.", "The absorption of a small sphere of it in water has no strong, clear peak between 0.5 and 5 eV, but rises to 48 μm² per μm³ by 5 eV. The sphere's plasmon needs ε₁ near −3.5 and a small ε₂.", "From 6.00 eV to 7.27 eV, ε₁ is negative for one polarisation and positive for another, and that is the widest of several such stretches. But to count as hyperbolic it has to be larger in size than ε₂ in both, and no such range is 0.05 eV wide. Within that stretch it comes nearest at 7.12 eV, where ε is 1.1 + 7.8i along a, −0.50 + 8.0i along b and −1.3 + 8.9i along c."]}, "run_times": {"this_property": ["r²SCAN single point with independent-particle optics (14 atoms, 324 k-points, 109 empty bands): 3.4 min on 16 vCPUs (AMD EPYC)."]}}